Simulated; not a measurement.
{"material": "amorphous Si₉₃Mg₇ oxynitride with 40% N", "nominal_atomic_percent": {"Mg": 2.68, "N": 24.66, "O": 37.0, "Si": 35.65}, "how_its_cells_were_made": "The learned potential PET-MAD-S 1.6 cooled 6 melts of about 100 atoms (starting temperature 3900 to 4200 K) at 87 to 92 K/ps, with its pressure corrected to DFT's, to 45% of their starting temperature, and then to 300 K in a few ps. VASP, in r²SCAN+rVV10 without spin, then relaxed each glass's atoms and volume at 0 K. Springs kept the hot anions from pairing. So fast a quench leaves more disorder than a real glass has, and the composition may really crystallise or unmix.", "cells": 6, "density": {"method": "The volume that VASP's r²SCAN+rVV10 gave after the learned potential's quench.", "known_error": "It was 4% from the measured density (root mean square) in 45 oxide glasses and dense films.", "g_per_cm3": 2.65}, "thermal_conductivity": {"method": "Calculated by the harmonic theory of Allen and Feldman, in r²SCAN+rVV10 without spin, by our plane-wave PAW DFT code. That relaxed each cell's atoms again at its volume, to 0.003 eV/Å, and found its force constants by perturbation theory, at 500 eV and Γ. They were interpolated to 4×4×4 wavevectors, with the long-ranged forces of the Born charges. A mode's diffusivity sums its couplings to the others by the heat flux, and we gave that sum's delta function a Gaussian's standard deviation of 1.6 to 1.7 meV, which is four spacings of the lower half of the modes. The modes have Bose–Einstein statistics, and the structure is frozen at every temperature. Anharmonicity, the long free paths of sound waves, any electrons' heat and a film's interfaces are left out.", "known_error": "It usually reads low, and it failed its check on films. For about 55 bulk oxide glasses at room temperature, it gave a median 0.8 of the measured value, and 0.65 to 1.1 for eight in ten. About a quarter of those were measured as diffusivities, which we multiplied by our own heat capacities. For 19 oxide and nitride films the median was 0.8 too, but that range was 0.5 to 1.6, and it predicted the changes between one laboratory's films no better than assuming none. In–Zn and In–Ga–Zn oxides read 0.45 to 0.75, and no oxide of Hf or Zr could be checked. Other temperatures are nearly unchecked, and the cold values can be much lower still, as Si₃N₄'s was at 100 K.", "numerical_tests": "In tests on three to fourteen oxide cells each, other k-points, a higher cutoff or HSE06 moved the value at 300 K by under 2%. Twice the atoms moved Al₂O₃'s by 2%, and SiO₂'s by −1 ± 8%. VASP's force constants, with our own sum, agreed within 3% in two cells.", "cautions": ["Some of these results are doubtful; see the notes after them."], "at_300_k_w_per_m_k": 1.05, "its_standard_error_over_the_cells": 0.03, "by_cell_at_300_k_w_per_m_k": {"1": 1.07, "2": 1.07, "3": 0.96, "4": 1.05, "5": 1.19, "6": 0.983}, "thermal_diffusivity_at_300_k_mm2_per_s": 0.552, "by_temperature_w_per_m_k": {"100 K": 0.447, "150 K": 0.674, "200 K": 0.839, "250 K": 0.962, "300 K": 1.05, "400 K": 1.18, "500 K": 1.26, "600 K": 1.31}, "notes_on_the_results": {"cautions": ["In cell 5, halving or doubling the Gaussian changes the value at 100 K by 10%."]}}, "minimum_thermal_conductivity": {"method": "Cahill and Pohl's formula, for comparison, with the speeds of sound from Voigt's averages of VASP's r²SCAN+rVV10 elastic constants. For those a learned potential proposed how the ions follow a strain.", "known_error": "For about 75 oxides and nitrides, the value at 300 K was a median 1.0 times the measured one, and 0.7 to 1.6 for eight in ten. Such cells' Young's moduli average about a fifth under the measured ones, so the speeds are probably a tenth low.", "longitudinal_and_transverse_speeds_km_per_s": [7.62, 4.45], "at_300_k_w_per_m_k": 1.3, "at_high_temperature_w_per_m_k": 1.7}, "thermodynamics": {"method": "Our harmonic sums over the same r²SCAN+rVV10 modes of our DFT code, at constant volume.", "known_error": "They weren't checked against measurements. They leave out anharmonicity, expansion, the glass transition and the configurational entropy.", "heat_capacity_j_per_g_k": {"100 K": 0.217, "150 K": 0.371, "200 K": 0.507, "250 K": 0.623, "300 K": 0.721, "400 K": 0.87, "500 K": 0.97, "600 K": 1.04}, "vibrational_entropy_at_300_k_j_per_k_and_mole_of_atoms": 12.2, "zero_point_energy_mev_per_atom": 106.0}, "vibrations": {"method": "Our sums over the same harmonic r²SCAN+rVV10 modes and Allen–Feldman diffusivities of our DFT code, with the cells pooled. A participation ratio is 1 where all atoms share a mode's energy equally.", "known_error": "They weren't checked against measurements. In four cells of various glasses, VASP's wavenumbers agreed within about 5 cm⁻¹ (root mean square). So small a cell describes the lowest band poorly, and overstates a localised mode's participation ratio.", "columns": ["per cent of the modes", "their mean diffusivity in mm²/s", "per cent of the conductivity at 300 K", "their mean participation ratio at Γ", "per cent of the infrared intensity at Γ, by the Born charges of every cell"], "by_wavenumber_per_cm": {"0 to 100": [2.8, 1.246, 10.9, 0.36, 0.1], "100 to 200": [10.1, 0.793, 24.0, 0.45, 0.6], "200 to 300": [12.4, 0.664, 22.9, 0.46, 1.4], "300 to 400": [13.5, 0.558, 18.7, 0.49, 4.0], "400 to 500": [11.5, 0.405, 10.2, 0.47, 7.4], "500 to 600": [7.1, 0.334, 4.3, 0.4, 4.7], "600 to 700": [6.7, 0.316, 3.1, 0.33, 4.9], "700 to 800": [7.9, 0.25, 2.3, 0.32, 7.9], "800 to 900": [7.1, 0.187, 1.2, 0.24, 16.9], "900 to 1000": [6.8, 0.187, 0.9, 0.17, 20.8], "1000 to 1100": [7.1, 0.246, 0.9, 0.19, 19.8], "1100 to 1200": [4.8, 0.252, 0.5, 0.14, 8.3], "1200 to 1300": [2.1, 0.141, 0.1, 0.06, 3.0], "1300 to 1400": [0.1, 0.044, 0.0, 0.02, 0.3]}}, "dielectric_response": {"method": "Perturbation theory in r²SCAN+rVV10 by our DFT code, on a shifted 2×2×2 mesh, with the ions' part from the harmonic modes at Γ. One soft mode can dominate that part in a cell, so these are medians over every cell.", "known_error": "These weren't themselves checked against measurements. In 356 oxide cells both constants were a median 2% above those of a method in VASP, whose static constant erred by about 25% against measured oxides. That one was 1.6 to 1.8 times too high for five of nine films with much La or Zr, and only 0.4 to 0.6 of the four highest measured constants, those of Nb₂O₅, SrTa₂O₆, LaLuO₃ and a bismuth borate.", "electronic_dielectric_constant": 2.92, "static_dielectric_constant": 6.04, "mean_born_charges_e": {"Mg": 2.07, "N": -2.1, "O": -1.78, "Si": 3.15}}, "run_times": ["r²SCAN+rVV10 relaxation, perturbation theory with a field and Allen–Feldman sums in our DFT code, 6 runs (97 to 104 atoms): 345 to 480 s each on 16 vCPUs (AMD EPYC, Intel Xeon)."]}